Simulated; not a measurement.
{"formula": "ZnNi2O4", "space_group": "I4_1/a", "property": "surface energy and work function", "of": {"face": "(0 0 1)", "terminations": ["Zn, with 2 O at 0.88 Å beneath it as cut", "2 O, with 2 Ni at 0.12 Å beneath it as cut"]}, "method": {"name": "r²SCAN on a slab", "program": "dft", "known_error": "In our r²SCAN tests on four faces of Fe and Ni, work functions were 0.25 to 1.0 eV too low, and Fe's mean surface energy matched measurement; other magnets' are untested."}, "notes": ["The slab was started in the crystal's magnetic order, and no other was tried at the face.", "The surface stress is rough: in our test on one face of a metal, it went from 0.8 to 1.9 N/m with the mesh and the thickness.", "The moments are sizes, for each element's outermost atoms, however deep those lie. Each is within a sphere whose radius is about 0.4 of its atom's shortest bond, so a change in that bond at the face changes the value by that alone.", "The cut breaks 11.7 Ni–O (1.89 Å) and 5.9 Zn–O (1.95 Å) bonds per nm², for the two new faces together.", "The slab's two sides differ, so its energy and stress are their means, and any pair of numbers is in the order of the terminations.", "The slab's atoms weren't shaken in DFT, so any distortion that orders the orbitals at the face may have been missed. In our tests with a U on six faces whose ions have a choice of orbitals, shaking lowered two surface energies, by 12 and 23%.", "The slab is bare and stoichiometric. A learned potential (PET-OMat) chose its cut and starting positions, from which r²SCAN relaxed it, with its middle held. A reconstruction may have been missed, and no other thickness was tried.", "The remaining notes are on the crystal's structure and ground state.", "r²SCAN can choose the wrong magnetic order, or give one to a crystal that really has none."], "caution": "Some of these results are doubtful; see the notes after them.", "structure": {"origin_choice": 2, "cell": {"a": 5.843, "c": 8.01}, "sites": [["Zn", "4a", 0, 0.25, 0.125], ["Ni", "8d", 0, 0, 0.5], ["O", "16f", 0.0228, 0.0231, 0.7349]], "relaxed_in": "r²SCAN", "starting_structure": "a calculated one from the Materials Project", "slab": {"atoms": 42, "thickness_A": 12.0, "surface_cell": {"a": 5.84, "b": 5.84, "gamma": 90.0}}}, "values": {"mean_surface_energy_J_per_m2": 1.31, "work_function_eV": [4.62, 6.12], "mean_tensile_surface_stress_averaged_over_directions_N_per_m": 2.8, "outer_atoms_move_out_from_slab_middle_A": [{"Zn": -0.56}, {"O": -0.09}], "moment_within_spheres_of_topmost_atoms_μB": [{"Ni": 1.09}, {"Ni": 0.83}], "their_moment_within_spheres_in_the_crystal_μB": [{"Ni": 0.86}, {"Ni": 0.86}]}, "ground_state": {"method": "r²SCAN", "program": "dft", "energy_above_hull_meV_per_atom": 0, "magnetic_order": "ferromagnetic"}, "notes_on_the_results": {"notes": ["In r²SCAN+U (U = 2.4 eV on Ni) the crystal has a gap of 0.19 eV. Here it's relaxed and cut without the U, which our slabs keep only for closed shells, or for magnets with a clear gap. The slab's d or f electrons may still have settled in other orbitals than the crystal's, which isn't checked directly.", "Another cut of this face gives 1.29 J/m², as the mean of its two sides.", "The remaining notes are on the crystal's structure and ground state.", "The gap depends on the magnetic order: on the k-points of the final runs in r²SCAN, an order with opposed spins at +5.5 meV per Ni has a gap about 0.4 eV wider than the given order's.", "Without a U, the gap in r²SCAN of a compound with moments on an open d shell can be several times too narrow."]}, "run_times": {"this_property": ["The learned potential PET-OMat, first guess at the structure, which DFT may not use (14 atoms): 10 s on 4 vCPUs (AMD EPYC).", "The learned potential PET-OMat, screening and relaxations of candidate slabs, 4 runs: from 95 s (at most 194 atoms, 1 face) to 4.6 min (at most 96 atoms, 12 faces) on 16 vCPUs (AMD EPYC), summing to 11 min.", "r²SCAN relaxation in a fixed cell, 6 runs (spin-polarised, cell with vacuum): from 2.1 min (42 atoms, 49 k-points, 6 steps) to 18 min (84 atoms, 28 k-points, 14 steps) on 16 vCPUs (AMD EPYC), summing to 37 min.", "r²SCAN single point, 12 runs (spin-polarised): from 79 s (14 atoms, 1,400 k-points) to 7.8 min (84 atoms, 50 k-points, cell with vacuum) on 16 vCPUs (AMD EPYC), summing to 41 min.", "r²SCAN single point with band energies (84 atoms, 49 k-points, bands at 16 k-points, spin-polarised, cell with vacuum): 6.5 min on 16 vCPUs (AMD EPYC).", "Together these used 26 vCPU-hours.", "These runs were for 6 cuts of its faces together."]}}